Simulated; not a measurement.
{"formula": "PtP2O6", "space_group": "Pmna", "property": "refractive index and optical absorption", "method": {"name": "r²SCAN by independent particles, moved to HSE06's gap, without excitons, local fields, phonons or spin–orbit coupling", "program": "dft", "known_error": "In our tests on 54 crystals with direct gaps over 1.2 eV, it missed the refractive index measured below the gap by 3% on average, while Abbe numbers were about a quarter too high, and absorption near the edge was often only half the measured."}, "notes": ["If p, d or f levels of Pt form a band edge, spin–orbit coupling mixes them, which can brighten a weak or forbidden transition, though not one that parity forbids, and can shrink the spread between polarisations.", "If this gap lies between the filled and the empty d levels of Pt, excitations within that shell can absorb light far below it.", "The onsets share the error of HSE06's gap. We have no test on such crystals, and in our tests on nine compounds of Pd, Pt or Ir without moments, none an oxide, fluoride or chloride, HSE06 missed the measured gap by 0.3 eV on average, either way.", "Coordinates of k are in the reciprocal axes of the conventional cell.", "The remaining notes are on the crystal's structure and ground state.", "In our tests on compounds of Rh, Ir, Pd, Pt or Au with oxygen or a halogen, the gap in r²SCAN was typically 30 to 50% narrower than HSE06's, which may itself be too wide.", "With spin–orbit coupling a gap in r²SCAN is usually too narrow, so it needn't be nearer the real one than the gap without."], "caution": "Some of these results are doubtful; see the notes after them.", "structure": {"cell": {"a": 12.47, "b": 4.584, "c": 4.286}, "sites": [["Pt", "2a", 0, 0, 0], ["P", "4f", 0.1723, 0.5, 0], ["O", "4g", 0.25, 0.3531, 0.25], ["O", "8i", 0.114, 0.264, 0.8277]], "relaxed_in": "r²SCAN", "starting_structure": "a guess, made by putting other elements into another crystal's structure, and relaxing or resizing it with learned potentials"}, "values": {"refractive_index_at_long_wavelengths": 1.72, "electronic_permittivity": 2.95, "refractive_index_at_589_nm": 1.74, "refractive_index_at_589_nm_by_polarisation": {"along a": 1.76, "along b": 1.76, "along c": 1.69}, "birefringence_at_long_wavelengths": 0.066, "birefringence_at_589_nm": 0.071, "abbe_number": 54, "onset_of_direct_absorption_at_1_per_μm_eV": 4.75, "onset_above_band_gap_eV": 0.36, "onset_of_direct_absorption_at_10_per_μm_eV": 7.1, "direct_absorption_at_589_nm_per_μm": 0, "efficiency_of_an_ideal_solar_cell_0.5_μm_thick_by_direct_absorption_percent": 0.0}, "ground_state": {"method": "r²SCAN", "program": "dft", "energy_above_hull_meV_per_atom": 0, "magnetic_order": "none"}, "notes_on_the_results": {"notes": ["Every transition is moved up by 1.52 eV, which makes the least direct gap 4.52 eV, as in HSE06. The band gap in HSE06 is 4.39 eV, and without phonons nothing is absorbed between the two.", "The transition across r²SCAN's least direct gap, at a point near k = (0, 0, 0.42), is weak: its Kane energy 2|p|²/m is 0.02 eV, as a mean over polarisations (0.05 along a, 0.00 along b and 0.00 along c). That is summed over the 2 transitions within about 0.03 eV of the lowest. No transition at that point up to 3.0 eV higher has a mean Kane energy of 1 eV.", "Some polarisation reaches 1 per μm at 4.61 eV, and at 4.99 eV all of them do, a spread of 0.38 eV. By axis, it is first reached at 4.61 eV along a, 4.68 eV along b and 4.99 eV along c. In between, the strongest absorption falls back to 1.3 per μm, at 4.87 eV.", "Up to 12 eV, the mean ε₂, smoothed, has peaks of 0.14 at 5.0 eV and 4.1 at 7.9 eV.", "Spin–orbit coupling, which is left out, narrows the least direct gap by 0.22 eV, and may move the onsets by as much."]}, "run_times": {"this_property": ["HSE06 single point with band energies (18 atoms, 36 k-points, bands at 7 k-points): 23 s on 16 vCPUs (AMD EPYC).", "r²SCAN single point with independent-particle optics, 2 runs (18 atoms, 72 k-points): 19 s (1 k-point for the optics, 39 empty bands) and 3.2 min (64 empty bands) on 4 vCPUs (AMD EPYC).", "Together these used 20 vCPU-minutes."]}}